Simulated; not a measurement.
{"formula": "Pr2Sn2O7", "space_group": "Fd-3m", "property": "band gap", "method": {"name": "HSE06, without phonons or spin–orbit coupling, but for the values that name the coupling", "program": "our DFT code"}, "notes": ["Real 4f levels can lie within the gap, and absorb light below it.", "The remaining notes are on the crystal's structure and ground state.", "Pr is calculated as trivalent, with its 4f electrons held in the core, so their moment and levels are left out. Its PAW file is pslibrary's, regenerated with an added f projector that was set by agreement with VASP.", "Pr's filled 4f level can really lie above the anions' bands, and narrow the gap greatly. Pr₂O₃'s measured optical gap is 3.9 eV (quoted by Boust et al., arXiv:2110.00400), while in our test HSE06 gave 5.3 with Pr's 4f shell frozen.", "The ground state's values with spin–orbit coupling are our DFT code's without it, plus the changes that VASP finds in r²SCAN, since our DFT code can't add it with our PAW files that hold 4f electrons in the core."], "values": {"band_gap_eV": 4.38, "gap_type": "direct", "valence_top_at": "Γ", "conduction_bottom_at": "Γ", "least_direct_gap_eV": 4.38, "band_gap_with_spin_orbit_eV": 4.37, "least_direct_gap_with_spin_orbit_eV": 4.37}, "structure": {"origin_choice": 2, "cell": {"a": 10.671}, "sites": [["Pr", "16c", 0, 0, 0], ["Sn", "16d", 0.5, 0.5, 0.5], ["O", "8a", 0.125, 0.125, 0.125], ["O", "48f", 0.4187, 0.125, 0.125]], "relaxed_in": "r²SCAN", "starting_structure": "a calculated one from the Materials Project"}, "ground_state": {"method": "r²SCAN", "program": "our DFT code", "energy_above_hull_meV_per_atom": 0, "band_gap_eV": 3.49, "band_gap_with_spin_orbit_eV": 3.48, "magnetic_order_without_4f_moments": "none"}, "notes_on_the_results": {"notes": ["The gap with spin–orbit coupling is HSE06's, less the 0.01 eV that the coupling takes from the gap in VASP's r²SCAN on this structure. That is only an estimate. The least direct gap with it is estimated in the same way. The coupling can't be added in our DFT code, since our PAW files with 4f electrons in the core are only scalar-relativistic."], "on_the_method": {"known_error": "In our tests on crystals other than halides to which it gave 4 to 6 eV, HSE06 missed 14 measured band gaps by 0.4 eV on average, nearly always too narrow, and 28 edges of absorption by as much, either way."}}, "run_times": {"this_property": ["Our DFT code, HSE06 single point with band energies (22 atoms, 16 k-points, bands at 3 k-points): 88 s on 16 vCPUs (AMD EPYC)."]}}